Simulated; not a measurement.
{"material": "amorphous SiO₂/largely crystalline HfO₂ with an oxide layer of 75% La and 25% Ac", "family": "dipole layers between amorphous silica and largely crystalline hafnia", "design": {"dopant": "Ac", "codopant": "La", "share": 75}, "added_cations_1e14_per_cm2": {"Ac": 1.81, "La": 5.44}, "method": "Learned potentials made this structure. NEP89 quenched the two films, and PET-MAD relaxed them, and then, with every mass set to 25 u, melted the middle of the stack at 5000 K, held it at 3200 K for 4.5 ps, cooled it to 1400 K in 9 ps and then to 100 K, and relaxed it. r²SCAN at 500 eV (PAW, Γ point, dipole correction) then relaxed it for up to 12 steps, towards 0.12 eV/Å. Atoms tagged 0 stayed where the potentials put them, and those tagged 2 moved as one body. The undoped stacks' and crystalline oxides' values were calculated beforehand in the DFT code, with the same PAW files. A threshold shift is the vacuum step of a blank, which is the same stack with a layer of HfO₂, less this stack's.", "check_against_measurements": "This method missed its check: for six elements, differences between mean shifts were 0.32 V off, where 0.25 was allowed and predicting no change gives 0.44. That supports a large change's direction, and not its size. The other quantities are unchecked. No measured shift was compared for Ac.", "limits": "There is no silicon channel, gate metal or fixed charge, and the layer was put at the interface by hand. The potentials have no explicit long-range electrostatics. PET-MAD's energies favour large dipoles more than r²SCAN's do, so it probably exaggerates differences between layers. The slab's free faces can set its gap. The melt's height is fixed by an assumed volume for each oxide, which the added thickness mostly repeats.", "note": "This is one small glass. Its step scatters from glass to glass by 0.6 to 1.2 V, depending on the layer, so only the mean of many is a prediction. A state's shares are as the DFT code divides it among the atoms, and another division would give other shares.", "zero_of_the_shifts": "The blank only adds HfO₂ to HfO₂, which should shift nothing, yet its vacuum step lies 0.26 ± 0.05 V from that of the stack with no layer, for an unknown cause. So the zero of these shifts is unsure by about that much, and those from the blank were mostly more negative than the measured ones.", "threshold_shift_of_all_cells_V": {"mean": -0.598, "standard_error": 0.068, "cells": 128, "mean_from_the_stack_with_no_layer": -0.333}, "r2SCAN": {"vacuum_step_hafnia_less_silica_eV": -0.267, "slab_gap_eV": 4.13, "highest_filled_state_shares": {"Si": 0.0, "O": 0.95, "Hf": 0.05, "La": 0.0, "Ac": 0.0}, "lowest_empty_state_shares": {"Si": 0.11, "O": 0.59, "Hf": 0.03, "La": 0.22, "Ac": 0.05}, "threshold_shift_V": -2.135, "largest_force_left_eV_per_angstrom": 0.339, "dopants": {"Ac": {"effective_coordination_number": 5.3, "oxygen_bond_angstrom": 2.503, "share_of_its_oxygens_on_Si": 0.6, "share_of_its_oxygens_on_Hf": 0.4}, "La": {"effective_coordination_number": 5.01, "oxygen_bond_angstrom": 2.397, "share_of_its_oxygens_on_Si": 0.52, "share_of_its_oxygens_on_Hf": 0.43}}, "Si_O_Si_bridges": 42, "oxygens_on_one_Si": 12, "O_O_bonds": 0}, "structure_from_the_learned_potentials": {"cell_angstrom": [10.5, 10.5, 30.0], "elements": "Si O O O O O Si Si Si O O Si O O O O Si O Si O O Si Si O O O Si O O Si O O Si Si O Si O Si O O Si Si Si O O O O O Si O O O O O O O O O Si O O O Si O Si O Si O O O Si O Hf Hf Hf O O O O O O O O O O O O Hf Hf Hf O O Hf Hf Hf O Hf Hf O Hf Hf O O O O O Hf O O O Hf Hf O Hf O O O Hf O Hf O O O O O O O O Hf O O O O O O Hf Hf Hf O Hf O O O O La Ac O O O Ac O O O La La O O O O O La O La La", "tags": "11100010111010010101100000010100011110001100100101010010101101101001010122221122211221111112112221212121112211112111221221111222221221212221112211111111111111111111", "positions_angstrom": [[0.323, 4.923, 10.522], [9.314, 5.202, 9.958], [5.491, 0.936, 10.551], [1.648, 9.165, 5.822], [3.771, 7.743, 5.444], [7.476, 1.032, 6.085], [1.667, 2.997, 14.076], [8.667, 5.42, 8.498], [6.487, 3.285, 13.229], [2.344, 4.075, 13.124], [7.819, 10.366, 10.197], [5.131, 8.196, 6.231], [2.709, 7.266, 12.647], [7.151, 5.95, 8.378], [3.136, 3.356, 7.387], [5.602, 6.91, 12.155], [9.757, 3.975, 6.476], [10.418, 3.797, 11.621], [4.71, 3.02, 7.359], [1.948, 3.323, 15.654], [1.544, 4.302, 9.589], [0.182, 9.459, 6.438], [2.316, 7.725, 6.14], [6.136, 0.165, 8.107], [9.752, 8.157, 6.101], [8.655, 4.036, 7.664], [6.038, 0.501, 6.548], [7.037, 9.189, 15.443], [9.465, 2.635, 5.671], [2.03, 7.538, 11.153], [4.958, 1.707, 6.421], [1.26, 6.576, 5.721], [10.224, 6.617, 6.286], [8.003, 8.709, 14.212], [0.989, 6.287, 11.043], [5.966, 2.447, 10.258], [7.89, 7.369, 18.947], [5.891, 5.716, 7.389], [1.317, 1.88, 8.689], [0.708, 3.971, 7.193], [6.245, 10.256, 9.718], [5.76, 8.489, 12.09], [0.189, 0.71, 8.848], [9.818, 6.382, 7.857], [8.928, 1.645, 12.198], [0.458, 9.828, 8.014], [9.933, 0.17, 5.722], [5.751, 3.343, 11.623], [9.016, 1.282, 6.438], [2.107, 1.473, 13.801], [6.062, 6.858, 6.215], [10.157, 0.776, 10.361], [9.345, 1.273, 8.059], [4.539, 5.926, 8.281], [5.744, 8.913, 10.457], [2.402, 7.455, 7.75], [10.442, 2.919, 13.984], [9.585, 5.311, 5.548], [3.319, 8.378, 13.761], [3.308, 7.327, 10.118], [4.741, 8.423, 7.802], [6.402, 1.875, 13.934], [9.436, 3.151, 12.726], [5.104, 2.772, 8.904], [8.564, 1.218, 10.642], [5.697, 9.625, 5.725], [1.774, 3.389, 8.258], [1.349, 8.955, 11.101], [5.662, 4.224, 6.79], [5.668, 4.424, 14.018], [3.788, 7.325, 8.557], [7.616, 2.428, 10.071], [4.331, 4.449, 24.116], [7.831, 9.701, 24.134], [6.08, 1.784, 23.019], [7.831, 0.669, 22.742], [9.65, 7.306, 20.854], [7.807, 10.106, 18.789], [6.082, 8.407, 24.503], [4.332, 3.196, 22.531], [7.834, 8.45, 22.549], [7.146, 8.998, 12.806], [6.105, 9.831, 20.628], [6.078, 5.596, 24.549], [6.077, 0.35, 24.555], [2.565, 9.805, 20.644], [4.212, 7.454, 18.855], [2.582, 6.04, 19.306], [4.346, 8.727, 20.448], [6.08, 6.053, 19.118], [2.556, 7.287, 20.898], [4.331, 0.668, 22.734], [9.541, 6.077, 19.013], [0.835, 3.462, 20.436], [4.33, 9.703, 24.131], [0.83, 0.67, 22.735], [0.83, 4.45, 24.122], [7.811, 3.488, 20.371], [4.333, 8.448, 22.548], [6.111, 0.789, 19.117], [7.829, 4.448, 24.12], [7.862, 2.108, 18.878], [2.581, 0.353, 24.552], [5.813, 0.83, 17.007], [6.01, 2.047, 20.776], [9.591, 4.578, 20.475], [2.582, 7.038, 23.028], [9.577, 3.157, 24.495], [9.569, 9.839, 20.628], [6.046, 4.558, 20.617], [4.314, 3.462, 20.376], [0.796, 8.661, 20.433], [9.584, 8.409, 24.505], [7.844, 8.71, 20.418], [9.586, 2.062, 20.858], [4.443, 9.186, 12.853], [7.831, 5.924, 22.736], [9.58, 1.787, 23.023], [9.634, 5.718, 17.028], [9.582, 7.04, 23.03], [2.582, 5.597, 24.549], [4.356, 10.101, 18.88], [0.807, 10.064, 18.856], [0.896, 7.4, 18.798], [2.586, 2.044, 20.836], [2.582, 3.157, 24.487], [0.826, 3.196, 22.537], [9.582, 0.352, 24.556], [2.581, 1.786, 23.018], [7.83, 3.197, 22.534], [2.583, 4.595, 20.74], [9.58, 5.597, 24.549], [0.832, 5.921, 22.735], [4.261, 4.916, 18.838], [0.831, 8.447, 22.548], [9.527, 0.8, 19.167], [0.831, 9.704, 24.13], [6.081, 7.039, 23.028], [6.08, 3.155, 24.488], [2.568, 0.744, 19.185], [6.04, 7.3, 20.823], [7.748, 4.858, 18.798], [4.332, 5.922, 22.731], [2.581, 8.409, 24.502], [7.656, 5.524, 15.721], [0.61, 10.444, 12.756], [4.166, 2.179, 18.73], [9.809, 0.806, 17.008], [6.073, 6.509, 17.102], [0.725, 9.481, 16.526], [8.484, 7.204, 14.387], [0.798, 2.133, 18.886], [2.014, 9.202, 14.269], [5.203, 8.571, 16.759], [7.764, 1.074, 15.747], [8.365, 3.311, 15.962], [3.99, 7.664, 15.018], [0.98, 4.814, 18.79], [2.562, 0.517, 17.024], [8.038, 3.889, 13.035], [4.166, 5.248, 12.433], [9.314, 9.76, 14.303], [10.44, 3.458, 16.891], [3.968, 2.059, 16.311]]}, "structure_after_r2SCAN": {"cell_angstrom": [10.5, 10.5, 30.0], "elements": "Si O O O O O Si Si Si O O Si O O O O Si O Si O O Si Si O O O Si O O Si O O Si Si O Si O Si O O Si Si Si O O O O O Si O O O O O O O O O Si O O O Si O Si O Si O O O Si O Hf Hf Hf O O O O O O O O O O O O Hf Hf Hf O O Hf Hf Hf O Hf Hf O Hf Hf O O O O O Hf O O O Hf Hf O Hf O O O Hf O Hf O O O O O O O O Hf O O O O O O Hf Hf Hf O Hf O O O O La Ac O O O Ac O O O La La O O O O O La O La La", "tags": "11100010111010010101100000010100011110001100100101010010101101101001010122221122211221111112112221212121112211112111221221111222221221212221112211111111111111111111", "positions_angstrom": [[0.302, 4.913, 10.51], [9.288, 5.196, 9.95], [5.472, 0.892, 10.529], [1.648, 9.165, 5.822], [3.771, 7.743, 5.444], [7.476, 1.032, 6.085], [1.807, 2.988, 13.798], [8.667, 5.42, 8.498], [6.489, 3.026, 13.156], [2.265, 4.146, 12.821], [7.818, 10.315, 10.157], [5.131, 8.196, 6.231], [2.646, 7.28, 12.543], [7.151, 5.95, 8.378], [3.136, 3.356, 7.387], [5.575, 6.731, 11.968], [9.757, 3.975, 6.476], [10.354, 3.717, 11.528], [4.71, 3.02, 7.359], [2.129, 3.263, 15.374], [1.514, 4.311, 9.566], [0.182, 9.459, 6.438], [2.316, 7.725, 6.14], [6.136, 0.165, 8.107], [9.752, 8.157, 6.101], [8.655, 4.036, 7.664], [6.038, 0.501, 6.548], [7.141, 8.726, 15.2], [9.465, 2.635, 5.671], [1.987, 7.529, 11.053], [4.958, 1.707, 6.421], [1.26, 6.576, 5.721], [10.224, 6.617, 6.286], [8.133, 8.306, 13.961], [0.891, 6.328, 10.977], [5.931, 2.422, 10.276], [7.799, 6.945, 18.538], [5.891, 5.716, 7.389], [1.317, 1.88, 8.689], [0.708, 3.971, 7.193], [6.24, 10.222, 9.699], [5.841, 8.296, 11.938], [0.189, 0.71, 8.848], [9.818, 6.382, 7.857], [8.942, 1.51, 12.211], [0.458, 9.828, 8.014], [9.933, 0.17, 5.722], [5.707, 3.294, 11.647], [9.016, 1.282, 6.438], [2.384, 1.512, 13.491], [6.062, 6.858, 6.215], [10.147, 0.758, 10.346], [9.345, 1.273, 8.059], [4.539, 5.926, 8.281], [5.764, 8.836, 10.354], [2.402, 7.455, 7.75], [10.591, 2.756, 13.81], [9.585, 5.311, 5.548], [3.383, 8.322, 13.588], [3.292, 7.356, 10.08], [4.741, 8.423, 7.802], [6.421, 1.521, 13.634], [9.447, 3.037, 12.665], [5.104, 2.772, 8.904], [8.545, 1.153, 10.645], [5.697, 9.625, 5.725], [1.774, 3.389, 8.258], [1.38, 8.99, 10.992], [5.662, 4.224, 6.79], [5.751, 4.007, 14.213], [3.788, 7.325, 8.557], [7.596, 2.378, 10.116], [4.222, 4.001, 23.729], [7.722, 9.253, 23.747], [5.972, 1.336, 22.632], [7.722, 0.221, 22.355], [9.564, 6.857, 20.46], [7.672, 9.665, 18.406], [5.974, 7.959, 24.116], [4.223, 2.748, 22.144], [7.726, 8.003, 22.162], [7.287, 8.701, 12.58], [5.982, 9.401, 20.248], [5.97, 5.148, 24.162], [5.969, -0.098, 24.168], [2.474, 9.377, 20.26], [4.126, 7.01, 18.478], [2.5, 5.598, 18.94], [4.231, 8.289, 20.068], [5.97, 5.592, 18.748], [2.454, 6.855, 20.515], [4.222, 0.22, 22.347], [9.449, 5.623, 18.689], [0.746, 3.031, 20.081], [4.222, 9.255, 23.744], [0.722, 0.222, 22.348], [0.722, 4.002, 23.734], [7.711, 3.031, 19.982], [4.224, 8.0, 22.16], [5.973, 0.372, 18.754], [7.72, 4.0, 23.732], [7.731, 1.668, 18.474], [2.472, -0.095, 24.165], [5.712, 0.346, 16.613], [5.918, 1.607, 20.416], [9.478, 4.126, 20.126], [2.474, 6.591, 22.641], [9.468, 2.709, 24.108], [9.444, 9.386, 20.247], [5.96, 4.11, 20.231], [4.216, 3.018, 20.0], [0.703, 8.235, 20.057], [9.475, 7.961, 24.118], [7.721, 8.274, 20.026], [9.459, 1.618, 20.477], [4.609, 9.063, 12.789], [7.723, 5.476, 22.349], [9.471, 1.339, 22.636], [9.673, 5.293, 16.711], [9.474, 6.592, 22.642], [2.474, 5.149, 24.162], [4.253, 9.637, 18.476], [0.699, 9.657, 18.534], [0.833, 7.008, 18.391], [2.483, 1.617, 20.456], [2.473, 2.709, 24.1], [0.717, 2.749, 22.15], [9.473, -0.096, 24.169], [2.472, 1.338, 22.63], [7.722, 2.749, 22.147], [2.5, 4.166, 20.385], [9.472, 5.149, 24.162], [0.724, 5.474, 22.348], [4.162, 4.472, 18.481], [0.722, 7.999, 22.16], [9.413, 0.36, 18.806], [0.722, 9.256, 23.743], [5.973, 6.591, 22.64], [5.971, 2.707, 24.101], [2.479, 0.331, 18.793], [5.946, 6.858, 20.432], [7.672, 4.43, 18.404], [4.223, 5.474, 22.344], [2.472, 7.961, 24.114], [7.725, 5.115, 15.507], [0.675, 10.441, 12.676], [4.119, 1.716, 18.386], [9.742, 0.36, 16.694], [5.974, 6.054, 16.737], [0.61, 8.935, 16.255], [8.566, 6.783, 14.081], [0.696, 1.718, 18.542], [2.225, 9.248, 14.198], [5.289, 8.184, 16.509], [7.733, 0.676, 15.497], [8.478, 2.871, 15.614], [3.967, 7.314, 14.705], [0.876, 4.402, 18.485], [2.382, 0.158, 16.69], [8.026, 3.729, 12.992], [4.216, 5.344, 13.11], [9.436, 9.358, 14.101], [10.516, 3.021, 16.555], [3.866, 1.517, 15.763]]}, "run_times": ["melt and quench of 2 cells with the learned potential PET-MAD, 64 runs (164 atoms): 1,995 to 6,386 s each on 4 vCPUs (AMD EPYC, Intel Xeon).", "r²SCAN relaxation, 128 runs (164 atoms): 280 to 3,078 s each on 16 vCPUs (AMD EPYC, Intel Xeon).", "HSE06 single point, 4 runs (164 atoms): 790 to 1,304 s each on 16 vCPUs (AMD EPYC, Intel Xeon)."]}